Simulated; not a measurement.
{"formula": "Li4ZnSe3", "space_group": "Cc", "property": "refractive index and optical absorption", "method": {"name": "r²SCAN by independent particles, moved to HSE06's gap, without excitons, local fields, phonons or spin–orbit coupling", "program": "dft", "known_error": "In our tests on 54 crystals with direct gaps over 1.2 eV, it missed the refractive index measured below the gap by 3% on average, while Abbe numbers were about a quarter too high, and absorption near the edge was often only half the measured."}, "notes": ["The onsets share the error of HSE06's gap. In our tests on 150 semiconductors to which it gave 1 to 4 eV, HSE06 missed the measured gap by 0.3 eV on average, and was up to about 1 eV too narrow in ionic ones.", "The remaining notes are on the crystal's structure and ground state.", "The gap in r²SCAN is typically 20 to 30% too narrow, by our tests."], "caution": "Some of these results are doubtful; see the notes after them.", "structure": {"cell": {"a": 13.261, "b": 6.011, "c": 8.387, "beta": 108.17}, "sites": [["Li", "4a", 0, 0.2528, 0], ["Li", "4a", 0.0007, 0.2495, 0.5409], ["Li", "4a", 0.1584, 0.2339, 0.3506], ["Li", "4a", 0.3159, 0.2488, 0.1604], ["Zn", "4a", 0.3166, 0.235, 0.7188], ["Se", "4a", -0.0181, 0.5298, 0.7612], ["Se", "4a", 0.1618, 0.0111, 0.6053], ["Se", "4a", 0.3317, 0.4825, 0.4328]], "relaxed_in": "r²SCAN", "starting_structure": "a guess, made by putting other elements into a known structure and scaling its cell"}, "values": {"refractive_index_at_long_wavelengths": 2.16, "electronic_permittivity": 4.65, "refractive_index_at_589_nm": 2.26, "refractive_index_at_589_nm_by_polarisation": {"nearly perpendicular to the bc plane": 2.25, "along b": 2.27, "at 6° from c": 2.27}, "birefringence_at_long_wavelengths": 0.009, "birefringence_at_589_nm": 0.024, "abbe_number": 14, "onset_of_direct_absorption_at_1_per_μm_eV": 3.06, "onset_above_band_gap_eV": 0.11, "onset_of_direct_absorption_at_10_per_μm_eV": 3.84, "direct_absorption_at_589_nm_per_μm": 0, "efficiency_of_an_ideal_solar_cell_0.5_μm_thick_by_direct_absorption_percent": 4.1}, "ground_state": {"method": "r²SCAN", "program": "dft", "energy_above_hull_meV_per_atom": 56, "magnetic_order": "none"}, "notes_on_the_results": {"notes": ["Every transition is moved up by 0.49 eV, which makes the least direct gap 2.95 eV, as in HSE06. That is also its band gap.", "The transition across r²SCAN's least direct gap, at Γ, is allowed: its Kane energy 2|p|²/m is 1.60 eV, as a mean over polarisations.", "Some polarisation reaches 1 per μm at 2.97 eV, and at 3.14 eV all of them do, a spread of 0.17 eV. The first polarisation lies at 11° from c and the last along b, 90° apart.", "Up to 10 eV, the mean ε₂, smoothed by 0.1 eV, has a peak of 8.5 at 7.7 eV.", "Sunlight (AM1.5G) offers 2.1 mA/cm² above the band gap of 2.95 eV, of which a film 500 nm thick on a mirror, with no reflection at its front, absorbs 1.7. With only the radiative loss of a perfect absorber with that gap, a film's efficiency would be 4.1%.", "Spin–orbit coupling, which is left out, narrows the band gap by 0.07 eV, and may move the onsets by as much.", "The remaining notes are on the crystal's structure and ground state.", "The crystal's relaxation moved far from the starting structure."]}, "run_times": {"this_property": ["HSE06 single point with band energies (16 atoms, 36 k-points, bands at 2 k-points): 17 s on 16 vCPUs (AMD EPYC).", "r²SCAN single point with independent-particle optics (16 atoms, 72 k-points, 36-point k-mesh for the optics, 134 bands, k·p interpolation between the k-points): 2.1 min on 4 vCPUs (Intel Xeon).", "r²SCAN single point with independent-particle optics (16 atoms, 72 k-points, 1 k-point for the optics, 26 empty bands): 47 s on 4 vCPUs (Intel Xeon).", "Together these used 16 vCPU-minutes."]}}